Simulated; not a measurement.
{"formula": "KEuCu2Te4", "space_group": "P4mm", "property": "Mössbauer parameters", "of": {"nucleus": "151Eu"}, "method": {"name": "r²SCAN+rVV10", "program": "dft", "known_error": "In our tests its isomer shifts missed 26 measured ones by 1.3 mm/s on average, of a range of 14."}, "notes": ["The parameters are for atoms at rest. Velocities are for the γ ray of 21.54 keV. The coupling is eQVzz, for the ground level's tabulated quadrupole moment Q of +903 mb (Stone, IAEA, INDC(NDS)-0833, 2021).", "The isomer shift is against EuF₃, from the density at the nucleus by a straight line that is fitted to the measured shifts of 26 sites. It spreads the shifts of Eu(II) about half as widely again as they are measured. For Eu(III) it has held only in oxides and a fluoride. Beside Cl and Br, r²SCAN left that ion partly divalent, and its shift 4 mm/s too low. We haven't compared this nucleus's calculated couplings with measured ones.", "Spin–orbit coupling is left out, which can move the gradients at and beside Eu and Te. In our tests it moved some heavy elements' by next to nothing, and Bi's in Bi₂Se₃ by over half.", "The gradients are those of the magnetic state, whose order, uneven filling of the orbitals or slight distortion can give a site a gradient or an asymmetry that the structure's symmetry forbids.", "In a metal, Eu that is really trivalent or of intermediate valence can come out too nearly divalent, with a shift that is several mm/s too low.", "The remaining notes are on the crystal's structure and ground state.", "r²SCAN puts Eu's filled 4f levels too high, which narrows the gap of a compound of divalent Eu or closes it, and its volume can be 5% too small."], "caution": "Some of these results are doubtful; see the notes after them.", "values": {"sites": {"Eu": {"isomer_shift_mm_per_s": -11.1, "quadrupole_coupling_mm_per_s": 0.8, "Vzz_1e21_V_per_m2": 0.64, "asymmetry": 0, "Vzz_axis": "along c"}}}, "structure": {"cell": {"a": 4.396, "c": 11.1}, "sites": [["K", "1a", 0, 0, 0], ["Eu", "1b", 0.5, 0.5, 0.4905], ["Cu", "2c", 0.5, 0, 0.7301], ["Te", "1a", 0, 0, 0.5857], ["Te", "1b", 0.5, 0.5, 0.859], ["Te", "2c", 0.5, 0, 0.261]], "relaxed_in": "r²SCAN+rVV10", "starting_structure": "a calculated one from the Materials Project"}, "ground_state": {"method": "r²SCAN+rVV10", "program": "dft", "energy_above_hull_meV_per_atom": 23, "magnetic_order": "ferromagnetic", "kind_of_order_is_decided_in_this_method": false}, "notes_on_the_results": {"notes": ["At Eu, a coarser mesh of k-points changes the quadrupole coupling by 0.18 mm/s.", "No hyperfine field is given, since in our tests at Eu and Gd its contact part was 3 to 8 times the whole measured field.", "The remaining notes are on the crystal's structure and ground state.", "The magnetic order is undecided, since the lowest states are too close to rank with confidence.", "r²SCAN+rVV10 can choose the wrong magnetic order in a metal."]}, "run_times": {"this_property": ["r²SCAN+rVV10 single point with electric field gradients, 2 runs (8 atoms, spin-polarised): 83 s (800 k-points) and 2.8 min (1,960 k-points) on 16 vCPUs (AMD EPYC)."]}}